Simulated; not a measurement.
{"formula": "La3Pt4Ga2", "space_group": "C2/m", "property": "Bader charges", "method": {"name": "r²SCAN, with Bader's analysis of the density", "program": "our DFT code", "known_error": "In our tests on over 100 crystals, our DFT code's and VASP's mean charges of an element differed by 0.01 e in the median, and by about 0.3 e at most, in perchlorates, where our DFT code's match a calculation with all the electrons."}, "notes": ["Sites are numbered by element in the order of the structure's list, and are given only where an element's atoms differ by 0.05 e or more.", "A Bader charge is not an oxidation state: in a salt it's usually smaller, and in an alloy it also counts how the atoms share the space.", "Our own script averages the atoms' charges, and gives any maximum of the density on a bond between two like atoms of a non-metal or metalloid to those atoms.", "Electrons between the atoms, as in an electride, count as an atom's unless the density has a maximum there.", "The values leave out spin–orbit coupling."], "caution": "The crystal's structure or ground state is in some doubt; see the notes after the results.", "structure": {"cell": {"a": 11.215, "b": 4.348, "c": 8.933, "beta": 113.69}, "sites": [["La", "2a", 0, 0, 0], ["La", "4i", 0.3644, 0, 0.3052], ["Pt", "4i", 0.0926, 0, 0.416], ["Pt", "4i", 0.2894, 0, 0.9253], ["Ga", "4i", 0.3352, 0, 0.6653]], "relaxed_in": "r²SCAN", "starting_structure": "a calculated one from the Alexandria database"}, "values": {"mean_charges_e": {"La": 1.59, "Pt": -1.34, "Ga": 0.3}, "charges_of_unlike_sites_e": {"La1": 1.66, "La2": 1.56, "Pt1": -1.42, "Pt2": -1.27}, "mean_basin_volumes_Å3": {"La": 20.9, "Pt": 26.3, "Ga": 15.7}}, "ground_state": {"method": "r²SCAN", "program": "our DFT code", "energy_above_hull_meV_per_atom": 18, "magnetic_order": "none"}, "notes_on_the_results": {"notes": ["The remaining notes are on the crystal's structure and ground state.", "Learned potentials relaxed some other structures of this formula and put them higher, and DFT didn't calculate them, so one may still be lower."]}, "run_times": {"this_property": ["Our DFT code, r²SCAN single point with Bader charges (9 atoms, 480 k-points): 17 s on 16 vCPUs (AMD EPYC)."]}}